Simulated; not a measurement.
{"formula": "BaAu2Zn9", "space_group": "I4_1/amd", "property": "Mössbauer parameters", "of": {"nucleus": "197Au"}, "method": {"name": "r²SCAN", "program": "dft", "known_error": "Those of linear gold(I) were 11 to 38% too small, and those of square-planar gold(III) up to 1.9 mm/s off, most of all where the measured one is near zero."}, "notes": ["Spin–orbit coupling is left out, which can move the gradients at and beside Au. In our tests it moved some heavy elements' by next to nothing, and Bi's in Bi₂Se₃ by over half.", "The line was fitted to shifts from −1.47 to +2.45 mm/s, so one outside that range may be further off."], "structure": {"origin_choice": 2, "cell": {"a": 10.881, "c": 6.98}, "sites": [["Ba", "4a", 0, 0.75, 0.125], ["Au", "8d", 0, 0, 0.5], ["Zn", "4b", 0, 0.25, 0.375], ["Zn", "32i", 0.1247, 0.0404, 0.1824]], "relaxed_in": "r²SCAN", "starting_structure": "a calculated one from the Alexandria database"}, "values": {"sites": {"Au": {"isomer_shift_mm_per_s": null, "quadrupole_splitting_mm_per_s": 1.66, "Vzz_1e21_V_per_m2": 15.4, "asymmetry": 0.34, "Vzz_axis": "towards a neighbouring Zn"}}}, "ground_state": {"method": "r²SCAN", "program": "dft", "energy_above_hull_meV_per_atom": 23, "magnetic_order": "none"}, "notes_on_the_results": {"notes": ["The parameters are for atoms at rest. Velocities are for the γ ray of 77.3 keV. The splitting has the sign of eQVzz, for the ground level's tabulated quadrupole moment Q of +547 mb (Stone, IAEA, INDC(NDS)-0833, 2021).", "At Au the isomer shift comes out as +3.21 mm/s.", "By Löwdin's projections in the DFT code, Au's d orbitals hold 9.75 electrons, and dxy + dx²−y² − (dxz + dyz)/2 − dz² is −0.02, with z along the axis of Vzz. These counts move charge from anions to cations, so they compare only between sites with like neighbours, and to about 0.03 electron. A positive imbalance makes Vzz more positive, but uneven p orbitals, which aren't counted, often outweigh it.", "The isomer shift is against a source in Pt, from the density at the nucleus by a straight line that is fitted to the measured shifts of 12 sites. It misses those by nearly a fifth of their range, so the shift isn't given as a value."]}, "run_times": {"this_property": ["r²SCAN single point with electric field gradients (24 atoms, 500 k-points): 2.7 min on 4 vCPUs (Intel Xeon).", "r²SCAN single point with electric field gradients on a coarser k-mesh as a check (24 atoms, 256 k-points): 98 s on 4 vCPUs (Intel Xeon).", "r²SCAN single point (24 atoms, 256 k-points): 28 s on 16 vCPUs (Intel Xeon).", "Together these used 25 vCPU-minutes."]}}